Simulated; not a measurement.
{"subject": "γ-InSe with Sn on 2% of the In sites (3.4×10²⁰ cm⁻³)", "series": ["Dopants on 2% of the In sites of γ-InSe (3.4×10²⁰ cm⁻³)", "Sn on In in γ-InSe"], "host": {"name": "γ-InSe", "space_group": "R3m", "conventional_vectors_ang": {"a": [4.019, 0.0, 0.0], "b": [-2.01, 3.481, 0.0], "c": [0.0, 0.0, 25.252]}, "about": "Its lattice was relaxed beforehand in our DFT code, with r²SCAN+rVV10. It's the bulk layered crystal, and not a monolayer. Where the cell has several layers, only one holds a dopant.", "conduction_edge_at": "Z", "valence_edge_at": "Z"}, "cell": {"about": "One neutral dopant in a periodic cell with the undoped lattice, so the dopants form an ordered array, all of them substitutional, with no pairs, clusters or compensating defects. It doesn't show whether so much can be dissolved, or how much of it would be active in a real sample. In particular, one neutral dopant can't form a negative DX centre by taking another's electron.", "formula": "In49Se50Sn", "nearest_dopants_apart_ang": 14.3, "vectors_ang": [[-10.048, -5.801, 8.417], [-10.048, 5.801, -8.417], [0.0, -11.602, -8.417]]}, "structure": {"method": "r²SCAN+rVV10 in VASP 6.6.1 (our patched build), on a k-mesh of 3×3×3, through Γ, with our own optimiser. PBEsol first relaxed 12 starts with no symmetry in a cell of 64 atoms: the dopant on each of the 2 distinct sites, and on the best one or two, with its neighbours moved out or in, with a bond broken in either of two ways, and shaken. r²SCAN+rVV10 then relaxed the lowest few there, each with the symmetry that it nearly had, and the best once more with no symmetry and a bond stretched. The lowest, and up to three others that might be lower at this concentration, were then relaxed in this cell. A form with less symmetry is taken only if it's lower by about 0.03 eV. In r²SCAN+rVV10, a dopant whose valence differs from the replaced atom's began with a moment, and unless one is given lost it, or was lower without it. A hybrid's own relaxation, which wasn't run, might trap a carrier that this leaves free.", "site": "In 3a, beside 3 Se and 1 In (in its layer's upper half, along z)", "point_group": "m", "keeps_the_site's_symmetry": false, "dopant's_move_ang": 0.24, "bonds_ang": ["Se 2.676", "Se 2.711", "Se 2.711", "In 2.960"], "moment_bohr_magnetons": 0.99, "the_replaced_atom's_bonds_ang": ["Se 2.645", "Se 2.645", "Se 2.645", "In 2.787"], "atoms_near_the_dopant_ang": ["Sn 0.000 0.000 0.000", "Se 2.085 -1.204 1.168", "Se -1.893 -1.380 1.365", "Se 0.249 2.329 1.365", "In 0.349 -0.202 -2.932", "In -1.786 3.385 0.015", "In -3.824 -0.145 0.015", "In -1.820 -3.630 -0.027", "In 2.234 3.391 -0.027", "In 2.173 -3.562 -0.080", "In 4.171 -0.100 -0.080"], "other_forms": [{"energy_over_it_eV": 0.03, "site": "In 3a, beside 3 Se and 1 In (in its layer's upper half, along z)", "point_group": "3m", "keeps_the_site's_symmetry": true, "dopant's_move_ang": 0.13, "bonds_ang": ["Se 2.696", "Se 2.696", "Se 2.696", "In 3.007"], "moment_bohr_magnetons": 0.81}], "notes": ["Another site or form lies close, and the other methods might prefer it."]}, "lattice_strain": {"method": "r²SCAN+rVV10 in VASP 6.6.1 (our patched build): the doped cell's stress, less the undoped cell's and corrected for the plane waves' cutoff and the forces left on its atoms, over the host's stiffness. This is the strain that would free the cell, to first order, averaged over the dopant's orientations. It includes the free carriers' own effect. The bands below are at the undoped lattice, and the gap's further change is the undoped host's under this strain, in r²SCAN+rVV10.", "known_error": "Against measured lattices, for 17 dopants in Si, Ge, diamond, GaAs, GaSb and two oxides, the median error in the strain over the dopants' density was 0.25 Å³, or 9%, with every sign right, which passed our check. In those oxides, Nb's in SrTiO₃ was 1% too large, and Sn's in In₂O₃ 37% too small. It has no layered host.", "mean_linear_strain_percent": 0.06, "by_axis_percent": {"across c": 0.028, "along c": 0.124}, "linear_strain_over_the_dopants'_density_ang3": 1.76, "gap's_further_change_eV": 0.002}, "bands": {"method": "Each method is a self-consistent run in VASP 6.6.1 (our patched build) on the structure above, with a Gaussian smearing of 0.08 eV and no spin–orbit coupling. Our own script unfolds its orbitals by projecting them on the host's Bloch states. A doped cell's band edge is where most of the weight of the host's edge state has gone, so the dopant's own states may lie in the gap beyond it. Where the dopant splits degenerate states, an edge or valley is the mean of those that fold onto one k-point of the cell. Changes are from the same cell with no dopant, and an edge's own shift is against the mean potential at the cores of the host's atoms beyond the dopant's neighbours. A share on an atom is that of the weight within all the atoms' spheres. Carriers count as free where over half of their orbital (or 35%, if that gives a whole number of them) lies on the host's few states nearest the edge, or nearly all on its nearest dozen, and the edge itself holds some. Two filled orbitals that share one such state evenly count as one. The plane waves reach 330 eV, with the PAW files In_d_GW, Se_GW and Sn_d. Levels are from the doped cell's valence edge, and their ranges are over the k-points that were run. The dopant's own are the states with over a quarter of their weight on it, within the energies that were looked at. For these levels, an edge that isn't well defined is taken as the undoped cell's, aligned by the potential at the cores, or, in a cell with no free carriers or partly filled band, as its lowest empty level, if that is higher.", "known_error": "Which of a dopant's carriers are bound, and its own levels, weren't checked against measurements, and one dopant in a cell can't be a mixture of charge states. Mo on 6.25% of In₂O₃'s In sites has no free electrons here in HSE06, though measured Mo-doped films have 2 to 5×10²⁰ cm⁻³. In our tests on F in ZnO and Al in Si, a cutoff of 620 eV with finer grids moved the meta-GGAs' change of gap, Fermi level and mass by at most 1%. For Al in 54 atoms of Si, a finer k-mesh moved HSE06's by 3%, 1% and under 1%. The array's shape matters. For 147 dopants in two shapes of cell, scaled to one concentration, r²SCAN's change of gap differed by a median of 0.012 eV (28% of it), and for one in ten by over 0.04 eV, or more than its own size. ", "r²SCAN, a meta-GGA": {"k_mesh": "3×3×3, through Γ", "spin": "It was started with a moment, and the array's moments are all parallel. An edge's level is the two spins' mean.", "outcome": "The dopant mixes so strongly with the host's conduction band that its electrons are neither clearly free nor clearly bound, so they are given no number, Fermi level or mass.", "moment_bohr_magnetons": {"cell": 0.99, "in_the_dopant's_sphere": 0.11, "in_its_neighbours'": 0.34}, "undoped_gap_eV": 0.812, "conduction_edge": {"note": "It isn't well defined, since the dopant spreads its weight over levels that lie well apart.", "split_in_the_majority_spin_between": [{"shift_eV": -0.259, "weight_percent": 49}, {"shift_eV": 0.171, "weight_percent": 49}]}, "valence_edge": {"shift_eV": -0.014, "weight_kept_percent": 99, "on_the_dopant_percent": 0.4, "minority_spin_over_majority_eV": 0.006}, "gap_between_the_cell's_filled_and_empty_bands_at_the_k_points_run_eV": -0.037, "conduction_band_at_the_level_that_one_electron_for_each_dopant_would_reach": {"slope_over_the_undoped_band's": 0.95, "at_each_pair_of_k_points": [1.02, 0.91, 0.95, 0.95], "with_only_the_seven_nearest_put_down_to_the_array": 0.93, "with_the_array's_own_slowing": 0.87, "weight_kept_percent": 90, "on_the_dopant_percent": 2.7, "mostly_in_its_shell": "s", "on_the_replaced_atom_when_undoped_percent": 0.8}, "impurity_bands_in_the_gap": [{"spin": "majority", "mean_eV": 0.76, "range_eV": [0.57, 0.79], "filled_percent": 100, "on_the_dopant_percent": 19, "on_its_neighbours_percent": 47, "can_hold_electrons": 1}], "energies_looked_at_eV": [-1.1, 2.4], "notes": ["The cell's own gap is negative, as its filled and empty bands overlap."]}, "TASK, a meta-GGA made for band gaps": {"k_mesh": "3×3×3, through Γ", "spin": "It was started with a moment, and the array's moments are all parallel. An edge's level is the two spins' mean.", "outcome": "It gives no free carriers.", "moment_bohr_magnetons": {"cell": 1.0, "in_the_dopant's_sphere": 0.12, "in_its_neighbours'": 0.31}, "undoped_gap_eV": 1.487, "gap_change_eV": -0.023, "conduction_edge": {"shift_eV": -0.035, "weight_kept_percent": 69, "on_the_dopant_percent": 5.4, "split_in_the_minority_spin_between": [{"shift_eV": -0.14, "weight_percent": 68}, {"shift_eV": 0.214, "weight_percent": 30}], "minority_spin_over_majority_eV": -0.21}, "valence_edge": {"shift_eV": -0.012, "weight_kept_percent": 99, "on_the_dopant_percent": 0.4, "minority_spin_over_majority_eV": 0.008}, "gap_between_the_cell's_filled_and_empty_bands_at_the_k_points_run_eV": 0.412, "conduction_band_at_the_level_that_one_electron_for_each_dopant_would_reach": {"slope_over_the_undoped_band's": 0.96, "at_each_pair_of_k_points": [1.02, 0.95, 0.96, 0.96], "with_only_the_seven_nearest_put_down_to_the_array": 0.95, "with_the_array's_own_slowing": 0.92, "weight_kept_percent": 93, "on_the_dopant_percent": 2.4, "mostly_in_its_shell": "p", "on_the_replaced_atom_when_undoped_percent": 0.8}, "impurity_bands_in_the_gap": [{"spin": "majority", "mean_eV": 0.93, "range_eV": [0.84, 0.95], "filled_percent": 100, "on_the_dopant_percent": 21, "on_its_neighbours_percent": 48, "can_hold_electrons": 1}], "energies_looked_at_eV": [-1.2, 2.9], "notes": ["The cell's own gap is narrower than that between these edges, since other states lie between them."]}, "LAK, a meta-GGA made for gaps and bonding": {"k_mesh": "3×3×3, through Γ", "spin": "It was started with a moment, and the array's moments are all parallel. An edge's level is the two spins' mean.", "outcome": "It gives no free carriers.", "moment_bohr_magnetons": {"cell": 1.0, "in_the_dopant's_sphere": 0.1, "in_its_neighbours'": 0.36}, "undoped_gap_eV": 1.152, "conduction_edge": {"note": "It isn't well defined, since the dopant spreads its weight over levels that lie well apart.", "split_in_the_majority_spin_between": [{"shift_eV": -0.494, "weight_percent": 24}, {"shift_eV": 0.092, "weight_percent": 75}]}, "valence_edge": {"shift_eV": -0.012, "weight_kept_percent": 99, "on_the_dopant_percent": 0.4, "minority_spin_over_majority_eV": 0.007}, "gap_between_the_cell's_filled_and_empty_bands_at_the_k_points_run_eV": 0.297, "conduction_band_at_the_level_that_one_electron_for_each_dopant_would_reach": {"slope_over_the_undoped_band's": 0.96, "at_each_pair_of_k_points": [1.01, 0.9, 0.98, 0.96], "with_only_the_seven_nearest_put_down_to_the_array": 0.94, "with_the_array's_own_slowing": 0.84, "weight_kept_percent": 88, "on_the_dopant_percent": 3.4, "mostly_in_its_shell": "s", "on_the_replaced_atom_when_undoped_percent": 0.8}, "impurity_bands_in_the_gap": [{"spin": "majority", "mean_eV": 0.78, "range_eV": [0.67, 0.81], "filled_percent": 100, "on_the_dopant_percent": 21, "on_its_neighbours_percent": 48, "can_hold_electrons": 1}], "energies_looked_at_eV": [-1.2, 2.6]}, "no_result": {"HSE06": "It wasn't run in this cell."}, "agreement": "The methods that give one agree on the number of free carriers."}, "run_times": ["PBEsol relaxation of a doped cell in VASP, 12 runs (64 atoms): 346 to 962 s each on 8 vCPUs (AMD EPYC, Intel Xeon).", "r²SCAN+rVV10 relaxation of a doped cell in VASP, 7 runs (64 to 100 atoms): 1,716 to 10,470 s each on 32 vCPUs (AMD EPYC, Intel Xeon).", "r²SCAN bands of the doped cell in VASP (100 atoms): 5,938 s on 32 vCPUs (AMD EPYC).", "r²SCAN bands of the undoped cell in VASP (100 atoms): 2,408 s on 32 vCPUs (AMD EPYC).", "TASK bands of the doped cell in VASP (100 atoms): 5,194 s on 32 vCPUs (AMD EPYC).", "TASK bands of the undoped cell in VASP (100 atoms): 1,640 s on 32 vCPUs (AMD EPYC).", "LAK bands of the doped cell in VASP (100 atoms): 4,046 s on 32 vCPUs (Intel Xeon).", "LAK bands of the undoped cell in VASP (100 atoms): 2,397 s on 32 vCPUs (Intel Xeon).", "r²SCAN+rVV10 stress of the doped cell in VASP (100 atoms): 5,699 s on 32 vCPUs (AMD EPYC).", "r²SCAN+rVV10 stress of the undoped cell in VASP (100 atoms): 3,310 s on 32 vCPUs (Intel Xeon)."]}